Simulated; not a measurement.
{"formula": "Sc2GeSe4", "space_group": "Fd-3m", "property": "phonon spectrum", "method": {"name": "harmonic phonons by finite displacements in r²SCAN+rVV10", "program": "Our DFT code for the forces and phonopy 4.13 for the interpolation, with our own scripts for the force constants and sums", "known_error": "In our tests of r²SCAN, 11 of 136 crystals with a measured structure had an imaginary mode, and in 7 crystals whose lowest mode was at 20i to 73i cm⁻¹, VASP's lay within 9 cm⁻¹ of it."}, "notes": ["The force constants are from frozen waves at 3 distinct wavevectors, on a superlattice that is at least 15 Å across.", "The LO–TO splitting is from Born charges and ε∞ found by perturbation theory in our DFT code with r²SCAN.", "The zone's boundary is listed only where a wave doubles the cell.", "The dispersion's lines are in the reciprocal axes of the conventional cell, and run from Γ up to the wave that doubles the primitive cell. A point with * is interpolated, which is least sure for the lowest branches, and can make a real mode imaginary. At ζ = 0 the longitudinal modes have their shift for that direction.", "A negative frequency is an imaginary one."], "caution": "Some of these results are doubtful; see the notes after them.", "values": {"has_imaginary_modes": true, "most_imaginary_frequency_cm-1": -13, "most_imaginary_at": "X", "highest_frequency_cm-1": 285, "optical_frequencies_at_gamma_cm-1": [70, 70, 70, 71, 71, 71, 98, 98, 98, 103, 103, 122, 122, 122, 126, 126, 162, 162, 162, 167, 167, 167, 167, 184, 184, 184, 194, 194, 194, 196, 197, 197, 204, 204, 204, 255, 255, 255, 284], "frequencies_at_zone_boundary_cm-1": {"X": [-13, -13, 53, 53, 84, 84, 86, 86, 90, 90, 107, 107, 110, 110, 125, 125, 125, 125, 128, 128, 141, 141, 160, 160, 171, 171, 184, 184, 194, 194, 199, 199, 201, 201, 217, 217, 235, 235, 240, 240, 246, 246], "L": [27, 27, 57, 57, 64, 79, 79, 84, 92, 92, 93, 97, 112, 112, 117, 127, 128, 128, 129, 129, 155, 155, 161, 166, 171, 171, 181, 181, 192, 192, 197, 197, 203, 203, 204, 213, 213, 233, 233, 242, 256, 285]}, "dispersion_cm-1": {"(ζ, 0, 0)": {"ζ = 0": [0, 0, 0, 70, 70, 70, 71, 71, 71, 98, 98, 98, 103, 103, 122, 122, 122, 126, 126, 162, 162, 162, 167, 167, 167, 169, 184, 184, 184, 194, 194, 194, 196, 197, 197, 204, 204, 230, 255, 255, 284, 284], "ζ = 1/2*": [16, 16, 58, 58, 58, 77, 80, 81, 81, 84, 100, 102, 102, 122, 122, 123, 124, 125, 125, 149, 150, 150, 162, 165, 176, 176, 177, 177, 194, 195, 196, 197, 197, 197, 205, 210, 210, 235, 249, 249, 268, 270], "ζ = 1": [-13, -13, 53, 53, 84, 84, 86, 86, 90, 90, 107, 107, 110, 110, 125, 125, 125, 125, 128, 128, 141, 141, 160, 160, 171, 171, 184, 184, 194, 194, 199, 199, 201, 201, 217, 217, 235, 235, 240, 240, 246, 246]}, "(ζ, ζ, 0)": {"ζ = 0": [0, 0, 0, 70, 70, 70, 71, 71, 71, 98, 98, 98, 103, 103, 122, 122, 122, 126, 126, 162, 162, 162, 167, 167, 167, 169, 184, 184, 184, 194, 194, 194, 196, 197, 197, 204, 204, 230, 255, 255, 284, 284], "ζ = 1/2*": [28, 37, 52, 56, 67, 76, 80, 83, 84, 84, 92, 108, 115, 119, 122, 123, 125, 127, 129, 132, 139, 155, 164, 169, 174, 175, 176, 178, 193, 195, 197, 198, 198, 201, 204, 214, 214, 232, 241, 242, 259, 275], "ζ = 1": [-13, -13, 53, 53, 84, 84, 86, 86, 90, 90, 107, 107, 110, 110, 125, 125, 125, 125, 128, 128, 141, 141, 160, 160, 171, 171, 184, 184, 194, 194, 199, 199, 201, 201, 217, 217, 235, 235, 240, 240, 246, 246]}, "(ζ, ζ, ζ)": {"ζ = 0": [0, 0, 0, 70, 70, 70, 71, 71, 71, 98, 98, 98, 103, 103, 122, 122, 122, 126, 126, 162, 162, 162, 167, 167, 167, 169, 184, 184, 184, 194, 194, 194, 196, 197, 197, 204, 204, 230, 255, 255, 284, 284], "ζ = 1/4*": [18, 18, 51, 64, 64, 67, 76, 76, 82, 89, 89, 98, 114, 114, 122, 122, 125, 127, 127, 141, 158, 158, 162, 171, 172, 172, 179, 179, 190, 193, 197, 197, 198, 200, 200, 205, 205, 236, 246, 246, 272, 284], "ζ = 1/2": [27, 27, 57, 57, 64, 79, 79, 84, 92, 92, 93, 97, 112, 112, 117, 127, 128, 128, 129, 129, 155, 155, 161, 166, 171, 171, 181, 181, 192, 192, 197, 197, 203, 203, 204, 213, 213, 233, 233, 242, 256, 285]}}, "density_of_states": {"bin_width_cm-1": 20, "percent_of_modes": [1, 3, 5, 7, 9, 7, 15, 5, 13, 14, 8, 4, 5, 2, 1], "percent_imaginary": 0.1}, "mean_frequency_cm-1": null, "zero_point_energy_meV_per_atom": null, "vibrational_entropy_J_per_K_mol_atoms": null, "isochoric_heat_capacity_J_per_K_mol_atoms": null}, "structure": {"origin_choice": 2, "cell": {"a": 11.253}, "sites": [["Sc", "16c", 0, 0, 0], ["Ge", "8b", 0.375, 0.375, 0.375], ["Se", "32e", 0.2402, 0.2402, 0.2402]], "relaxed_in": "r²SCAN+rVV10", "starting_structure": "a calculated one from the Open Quantum Materials Database"}, "ground_state": {"method": "r²SCAN+rVV10", "program": "our DFT code", "energy_above_hull_meV_per_atom": 88, "magnetic_order": "none"}, "notes_on_the_results": {"notes": ["There are imaginary modes at 1 of the 3 wavevectors that were calculated. The lowest calculated mode is 13i cm⁻¹ at X. It has 79% of its kinetic energy on Se and 20% on Sc, and moves the atoms mostly across the wavevector. So the crystal would probably distort at 0 K, unless zero-point motion prevents it. Heat can make such a structure stable, which harmonic phonons can't show.", "The optical frequencies at Γ are without the shift of the longitudinal modes, which takes none above the highest.", "The sums over the modes don't count as values, since they need every mode to be real. With every imaginary mode taken as a real one of the same size, the sums over the zone give a mean frequency of 148 cm⁻¹, a zero-point energy of 27.6 meV per atom, and at 298 K an entropy of 37.1 and a heat capacity of 23.7 J/(K·mol of atoms).", "The remaining notes are on the crystal's structure and ground state.", "Another structure of this formula, one built by analogy in space group Pnma, lies 16 meV per atom below the crystal.", "At its size, the gap in r²SCAN+rVV10 is typically 20 to 40% too narrow, by our tests, and can be under half the real one."]}, "run_times": {"this_property": ["Our DFT code, r²SCAN+rVV10 single point (14 atoms, 6×6×6 k-mesh): 25 s on 4 vCPUs (AMD EPYC).", "Our DFT code, r²SCAN+rVV10 single point, 14 runs: from 48 s (14 atoms, 6×6×6 k-mesh) to 2.0 min (28 atoms, 108 k-points) on 16 vCPUs (AMD EPYC), summing to 20 min.", "Our DFT code, r²SCAN DFPT permittivity and Born charges with their ground state (14 atoms, 4×4×4 k-mesh, 6×6×6 k-mesh for the density and further k-points of its own for the field's response): 46 s on 16 vCPUs (AMD EPYC).", "phonopy, phonon spectrum and thermal properties from given force constants (14 atoms): 4 s on 4 vCPUs (Intel Xeon).", "phonopy, phonon density of states from given force constants (14 atoms): 2 s on 4 vCPUs (Intel Xeon).", "phonopy, phonon dispersion from given force constants (14 atoms): 2 s on 4 vCPUs (Intel Xeon).", "Together these used 5.6 vCPU-hours."]}}